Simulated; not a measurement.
{"formula": "MnPdPt2", "space_group": "P4/mmm", "property": "relaxed structure and formation energy", "method": {"name": "r²SCAN", "program": "our DFT code", "known_error": "On magnetic metals in our tests, it missed measured formation enthalpies by 0.08 eV per atom and volumes by 2% on average. Its competing phases and elements may have used one too. Put on one zero, their energies agreed within 0.13 meV per atom in nine of ten, but about one magnetic run in fifty ended in another state."}, "notes": ["A learned potential took the relaxation's first steps, and DFT finished it. No distortion of lower symmetry was looked for, except any that an order of spins or orbitals brings, so the crystal may be unstable against one.", "The values with spin–orbit coupling rest on a further run, with no atom moved and the spins started along c. All the others leave it out. In our tests on six compounds, our DFT code and VASP differed by 0.01 eV per atom on average in the coupling's effect on the formation energy.", "The hull is built from a list of measured and predicted phases of these elements, in the same method. Most of those were relaxed by a learned potential and then loosely by DFT, which in a few left the potential's cell as it was.", "In our tests the cohesive energies of 22 transition metals missed by 0.4 eV per atom on average, and a compound carries its elements' errors in proportion.", "The states at the Fermi level are averaged over about 0.1 eV.", "The formation energy is relative to antiferromagnetic δ-Mn (lower in r²SCAN than its usual form), fcc Pd (ferromagnetic in r²SCAN, unlike the real metal; the moments lower that metal by about 10 meV per Pd atom) and fcc Pt.", "Our list of phases has no other structure of this formula, so none was compared.", "r²SCAN can give a metal moments that are too large, or that the real one lacks, and can choose the wrong order."], "values": {"formation_energy_eV_per_atom": -0.467, "energy_above_hull_meV_per_atom": 0, "cohesive_energy_eV_per_atom": 5.14, "band_gap_eV": 0.0, "states_at_fermi_level_per_eV_per_atom": 0.79, "unenhanced_sommerfeld_coefficient_mJ_per_K2_per_mol_of_atoms": 1.87, "density_g_per_cm3": 15.38, "volume_Å3_per_atom": 14.89, "magnetic_order": "ferromagnetic", "kind_of_order_is_decided_in_this_method": true, "net_moment_μB_per_formula_unit": 4.77, "formation_energy_with_spin_orbit_eV_per_atom": -0.452, "band_gap_with_spin_orbit_eV": 0.0, "states_at_fermi_level_with_spin_orbit_per_eV_per_atom": 0.8, "dimensions_of_bonding": 3, "is_polar": false, "nearest_neighbours_Å": {"Mn–Pd": 2.76, "Pt–Pt": 2.76}, "neighbours": {"Mn": "4 Pd at 2.76 Å and 8 Pt at 2.76 Å [cuboctahedron]", "Pd": "4 Mn at 2.76 Å and 8 Pt at 2.76 Å [cuboctahedron]", "Pt": "4 Pt at 2.76 Å, 4 Mn at 2.76 Å and 4 Pd at 2.76 Å [cuboctahedron]"}, "shortest_distances_of_other_pairs_Å": {"Mn–Mn": 3.9, "Pd–Pd": 3.9}, "lowest_mixture_of_other_formulas": [{"formula": "Mn2PdPt5", "space_group": "Pbam", "share_of_atoms": 0.8, "formation_energy_eV_per_atom": -0.491, "structure_is_from": "Alexandria"}, {"formula": "MnPd3", "space_group": "I4/mmm", "share_of_atoms": 0.2, "formation_energy_eV_per_atom": -0.364, "structure_is_from": "the Materials Project"}], "energy_above_that_mixture_meV_per_atom": -1}, "structure": {"cell": {"a": 3.899, "c": 3.918}, "sites": [["Mn", "1a", 0, 0, 0], ["Pd", "1c", 0.5, 0.5, 0], ["Pt", "2e", 0, 0.5, 0.5]], "relaxed_in": "r²SCAN", "before_relaxation": {"source": "a calculated one from the Alexandria database", "space_group": "P4/mmm", "cell": {"a": 3.916, "c": 3.938}, "sites": [["Mn", "1a", 0, 0, 0], ["Pd", "1c", 0.5, 0.5, 0], ["Pt", "2e", 0, 0.5, 0.5]]}}, "notes_on_the_results": {"notes": ["The relaxed crystal is itself among the listed phases, one from Alexandria."]}, "run_times": {"relaxation_and_ground_state": ["The learned potential PET-OMat, first guess at the structure, which DFT may not use (4 atoms): 13 s on 4 vCPUs (AMD EPYC).", "Our DFT code, r²SCAN single point, 12 runs (spin-polarised): from 5 s (4 atoms, 150 k-points) to 32 s (16 atoms, 196 k-points, light settings) on 4 vCPUs (AMD EPYC), summing to 2.9 min.", "Our DFT code, r²SCAN single point, 2 runs (spin-polarised): 34 s (8 atoms, 1,728 k-points) and 47 s (16 atoms, 864 k-points) on 16 vCPUs (AMD EPYC).", "Our DFT code, r²SCAN relaxation (4 atoms, 600 k-points, spin-polarised, 4 steps): 17 s on 4 vCPUs (AMD EPYC).", "Our DFT code, r²SCAN relaxation, 3 runs (spin-polarised): from 14 s (4 atoms, 3,528 k-points, 4 steps) to 34 s (8 atoms, 1,728 k-points, 4 steps) on 16 vCPUs (AMD EPYC), summing to 66 s.", "Our DFT code, r²SCAN single point (8 atoms, 800 k-points, spin-polarised): 88 s on 16 vCPUs (AMD EPYC).", "Our DFT code, r²SCAN relaxation (8 atoms, 800 k-points, spin-polarised, 5 steps): 5.5 min on 16 vCPUs (AMD EPYC).", "Our DFT code, r²SCAN single point with band energies (4 atoms, 3,456 k-points, bands at 326 k-points, spin-polarised): 15 s on 16 vCPUs (AMD EPYC).", "Our DFT code, r²SCAN single point with density of states (4 atoms, 2,662 k-points, spin-polarised): 12 s on 16 vCPUs (AMD EPYC).", "Our DFT code, r²SCAN+SOC single point with density of states (4 atoms, 2,662 k-points): 84 s on 16 vCPUs (AMD EPYC).", "Together these used 3.2 vCPU-hours."]}}